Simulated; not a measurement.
{"formula": "C11H9FN2O2", "space_group": "P-1", "property": "effective masses", "method": {"name": "r²SCAN+rVV10 without spin–orbit coupling or phonons, as the bare bands' conductivity masses, averaged over each edge's carriers at 300 K", "program": "The DFT code and BoltzTraP2 26.3.1"}, "notes": ["A carrier's mass is the harmonic mean over directions.", "The distance to the next band is the least at one k-point, among the states within 0.1 eV of the edge.", "A density-of-states mass gives the effective density of states at 300 K, and can lie under the conductivity mass where a band isn't parabolic.", "Coordinates of k are in the reciprocal axes of the conventional cell.", "The remaining notes are on the crystal's structure and ground state.", "In a crystal of molecules, the gap in r²SCAN+rVV10 was typically 35 to 45% narrower than by G₀W₀ in our tests."], "structure": {"cell": {"a": 5.845, "b": 8.368, "c": 10.089, "alpha": 107.42, "beta": 93.32, "gamma": 97.67}, "sites": [["C", "2i", 0.0357, 0.145, 0.2725], ["C", "2i", 0.0731, 0.9889, 0.2705], ["C", "2i", 0.0712, 0.1122, 0.6641], ["C", "2i", 0.1926, 0.6202, 0.6676], ["C", "2i", 0.257, 0.3635, 0.0237], ["C", "2i", 0.2919, 0.4907, 0.1521], ["C", "2i", 0.2984, 0.8761, 0.6036], ["C", "2i", 0.3874, 0.6298, 0.7757], ["C", "2i", 0.4009, 0.2404, -0.0041], ["C", "2i", 0.4216, 0.7561, 0.9048], ["C", "2i", 0.4674, 0.493, 0.2522], ["H", "2i", 0.0316, 0.553, 0.6873], ["H", "2i", 0.1485, 0.2236, 0.2274], ["H", "2i", 0.1213, 0.3619, 0.9451], ["H", "2i", 0.1829, 0.5886, 0.1765], ["H", "2i", 0.2333, 0.5515, 0.5638], ["H", "2i", 0.31, 0.8525, 0.9294], ["H", "2i", 0.3627, 0.0967, 0.5554], ["H", "2i", 0.379, 0.1424, 0.8956], ["H", "2i", 0.4915, 0.591, 0.3527], ["O", "2i", 0.0413, 0.2508, 0.6549], ["O", "2i", 0.4625, 0.8156, 0.5479], ["N", "2i", 0.1475, 0.7879, 0.6664], ["N", "2i", 0.2542, 0.034, 0.6078], ["F", "2i", 0.2532, 0.9238, 0.2113]], "relaxed_in": "r²SCAN+rVV10", "starting_structure": "a measured one from the Crystallography Open Database"}, "values": {"electron_mass_mₑ": 13, "electron_masses_by_direction_mₑ": {"at 16° from c": 7.0, "at 25° from [111]": 14, "at 27° from a": 37}, "electron_density_of_states_mass_mₑ": 7.4, "effective_density_of_conduction_states_at_300_K_per_cm3": 5e+20, "conduction_bottom_at": "zone-boundary point k = (0, 0.5, −0.5)", "distance_to_the_next_conduction_band_eV": 0.25, "hole_mass_mₑ": 5.0, "hole_masses_by_direction_mₑ": {"at 4° from a": 2.6, "at 11° from b": 8.2, "at 9° from the normal to the ab plane": 12}, "hole_density_of_states_mass_mₑ": 4.9, "effective_density_of_valence_states_at_300_K_per_cm3": 2.7e+20, "valence_top_at": "zone-boundary point k = (0, 0.5, −0.5)", "distance_to_the_next_valence_band_eV": 0.01}, "ground_state": {"method": "r²SCAN+rVV10", "program": "dft", "energy_above_hull_meV_per_atom": 248, "magnetic_order": "none"}, "notes_on_the_results": {"notes": ["The remaining notes are on the crystal's structure and ground state.", "Its volume ends 7% smaller than in the measured structure from which it began. The calculation leaves out thermal and zero-point expansion."], "on_the_method": {"known_error": "We have no test on crystals of molecules or on bands as narrow as its electrons' and holes', whose masses depend strongly on the functional, and whose real carriers often hop as small polarons."}}, "run_times": {"this_property": ["r²SCAN+rVV10 single point with band energies, 4 runs (50 atoms, 24 k-points): from 11 s (bands at 71 k-points) to 49 s (bands at 320 k-points) on 16 vCPUs, summing to 1.7 min.", "BoltzTraP2, band interpolation and Boltzmann transport (50 atoms, 5 bands, 323 irreducible k-points): 3 s on 4 vCPUs (Intel Xeon).", "Together these used 27 vCPU-minutes."]}}